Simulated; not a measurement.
{"formula": "TiRhPdCu", "space_group": "Pmmm", "property": "phonon-limited electrical resistivity", "method": {"name": "Harmonic phonons and their coupling to the electrons by linear response in r²SCAN, without spin–orbit coupling, and then the Boltzmann equation, whose result our own script scales to the converged plasma energy", "program": "dft", "known_error": "In our tests it gave 0.35 to 1.6 times the measured resistivities of 37 compounds, and typically 0.85 times."}, "notes": ["Its metals are perfectly ordered here, and a real alloy of them may not be. The resistivity is the ordered model's. Scattering by disorder is left out, and can far outweigh the phonons', so the disordered alloy's may be many times higher.", "The mesh of phonons stands for a supercell 12 Å wide. The electrons' smearing of 0.4 eV, with which the phonons were calculated, can hide a weak charge-density wave. For the sums over the Fermi surface, the phonons and their coupling were interpolated onto a much denser mesh.", "The resistivity that is given without an axis is the inverse of the conductivity's mean over directions, the mean free path is a mean too, and the plasma energy a root mean square.", "In our tests on 20 superconductors, λ in r²SCAN was typically 1.5 times the value inferred from experiment."], "structure": {"cell": {"a": 3.496, "b": 3.842, "c": 4.078}, "sites": [["Ti", "1a", 0, 0, 0], ["Rh", "1f", 0.5, 0.5, 0], ["Pd", "1d", 0.5, 0, 0.5], ["Cu", "1g", 0, 0.5, 0.5]], "relaxed_in": "r²SCAN", "starting_structure": "a calculated one from the Alexandria database"}, "values": {"resistivity_300K_microohm_cm": 14, "resistivity_by_axis_300K_microohm_cm": {"a": 15, "b": 18, "c": 12}, "resistivity_rise_300K_percent_per_K": 0.37, "resistivity_77K_microohm_cm": 1.8, "resistivity_of_8nm_wire_along_best_of_three_axes_300K_microohm_cm": 36, "current_weighted_mean_free_path_300K_nm": 27, "drude_lifetime_300K_fs": 45, "electronic_thermal_conductivity_by_wiedemann_franz_300K_W_per_m_K": 51, "plasma_energy_eV": 2.8, "plasma_energy_by_axis_eV": {"a": 2.4, "b": 2.7, "c": 3.1}, "root_mean_square_fermi_speed_1e6_m_per_s": 0.46, "states_of_both_spins_at_fermi_level_per_eV_per_atom": 0.19, "electron_phonon_coupling_lambda": 0.09, "transport_electron_phonon_coupling": 0.11, "phonon_energy_below_which_half_of_the_transport_coupling_lies_meV": 23, "phonon_energy_below_which_half_of_the_resistivity_at_77K_lies_meV": 19}, "ground_state": {"method": "r²SCAN", "program": "dft", "energy_above_hull_meV_per_atom": 1, "magnetic_order": "none"}, "notes_on_the_results": {"notes": ["In μΩ cm, the resistivity is 1207 times the transport coupling, λ_tr, over the square of the plasma energy in eV, times 0.94 for how fully 300 K excites the phonons, and times 0.90 for the rest: the current favours the states that scatter least, and the bands change within kT of the Fermi level. The rise with temperature and the value at 77 K are by Ziman's formula, which at 77 K lay 10 to 80% above the full Boltzmann equation in our tests.", "The wire is a square one along c, the best of three directions at right angles, whose walls scatter every electron diffusely. Wires in other directions may differ: in our two tests on cubic metals, they gave up to 7% more in NiAl, and about twice as much in ReO₃.", "The mean free path isn't scaled to the converged plasma energy, and its convergence with the mesh for the Fermi surface wasn't checked. With an eighth of the points on the mesh for the Fermi surface, the resistivity comes out within 1%, and changes by up to 2% along single directions, and the wire's differs by under 1%. The full mesh's density of states is within 3% of the converged one. The phonons' own mesh wasn't refined. At q = (0, 0, 0.5), q = (0, 0.5, 0), q = (0, 0.5, 0.5), q = (0.5, 0, 0.5), q = (0.5, 0.5, 0) and q = (0.5, 0.5, 0.5) in the reciprocal axes of the cell that is given, where a distortion would double the primitive cell, the phonons are merely interpolated, so an instability there could be missed."]}, "run_times": {"this_property": ["r²SCAN single point (4 atoms, 160 k-points): 5 s on 4 vCPUs (Intel Xeon).", "r²SCAN relaxation (4 atoms, 672 k-points, 4 steps): 13 s on 4 vCPUs (Intel Xeon).", "r²SCAN relaxation (4 atoms, 3,900 k-points, 4 steps): 18 s on 16 vCPUs (Intel Xeon).", "r²SCAN DFPT electron–phonon coupling with its ground state, Boltzmann resistivity and Eliashberg equations (4 atoms, 972 k-points, 36-point q-mesh, 18,432-point fine k- and q-mesh): 4.9 min on 60 vCPUs (AMD EPYC).", "Together these used 5.0 vCPU-hours."]}}